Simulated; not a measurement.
{"film": "amorphous In–Ga oxide (In:Ga = 3:1)", "defect": "a proton", "series": "Protons in whole cells of amorphous In–Ga–Zn oxides, from film to film", "method": "Plane-wave PAW DFT in our DFT code, at the one k-point (¼, ¼, ¼) and at the film's own fixed lattice. r²SCAN found the structures, with the middle of a smooth cutoff at 330 eV in the searches and then at 540 eV. HSE06, DD-PBE0 and HISS are single points at those structures, at 510 eV. DD-PBE0 has 1/ε∞ = 0.255 of exact exchange, by the film's calculated ε∞, and HISS is a double range-separated hybrid. An even number of electrons was relaxed without spin, and then tested for a lower magnetic state in r²SCAN, but not in the hybrids. \"HSE06, relaxed\" has each structure converged again in HSE06. The search alone was at the k-point (½, ½, ½). A site is named by the metals about its O in the perfect film. The proton was relaxed from three starts on every O, and from more on the lower ones, with no anneal of the film. The hydride was relaxed in holes throughout the cell, and again about the lowest. A minimum or a hop wasn't kept if its atoms that move over 0.5 Å are 20 or more, and form a chain across the cell, and so join their own images. A glass can relax for good when it's disturbed. So at low or limiting minima the defect was undone and the film relaxed, and any gain of over 0.05 eV was added back there, and at each minimum that is nearer to that film than to the first. That test can miss a gain, so a low site may still owe some of its depth to one. It can also find a gain that a form hadn't taken, which puts that form too high. At −1, H was also searched throughout the cell as a hydroxyl beside two electrons that metals trap, mostly by drawing two metals together as the O between them made way. That search was at (¼, ¼, ¼), and passed over any form whose undoing left the glass itself lower. Each such form has its own correction for images. It had no hops, so how fast it arises is unknown. The table's energies are r²SCAN single points at 540 eV on the search's structures. An O's lowest minimum may also be one that the search for hops came upon, and the low sites were searched hardest. The cell's lowest were relaxed again at 540 eV. A linear fit of ours, of the hybrids' energies to interatomic distances, then picked any further minima of charge +1 that a hybrid might put under the lowest, and up to three of those were converged too. One was passed over if it lay in another relaxed film, or if its own or a neighbour's undoing showed a gain in r²SCAN, or by that fit one of over half its depth in a hybrid. No value is the fit's. A formation energy has the Fermi level at the same method's conduction edge, with the atoms at rest, counts O from ½O₂ and H from ½H₂, and has Kumagai and Oba's correction for a charge's images, as the mean over the cell's converged structures at that charge. The level is the Fermi level at which the lowest forms that were found at the two charges tie, wherever they lie in the cell. It's counted from that edge, so one in the gap is negative. Lengths, charges and harmonic wavenumbers are r²SCAN's. In, Ga and Zn count as bonded to O within 2.65, 2.35 and 2.5 Å, and to H within 2.45, 2.2 and 2.25. A bond to O is broken or made if it passes that by 0.15 Å on both sides.", "film's_making": "The film is modelled by 8 cubic, periodic and stoichiometric cells of 180 atoms, with no surface and no hydrogen of their own. A learned potential cooled each from a melt, at 10 K/ps from 1,900 to 700 K, at no pressure. r²SCAN relaxed the cells to zero pressure, though a cube keeps a shear stress of about 1 GPa, and aged them: it put a vacancy (neutral, and +2) or a proton at each O, or a hydride beside each metal atom, relaxed, undid that and relaxed again, and kept any form that was over 0.04 eV lower with no O–O or metal–metal bond. A wider search can still find lower ones. A sputtered or ALD film isn't made so, and its structure may differ.", "known_errors": "In six cells of different compositions, r²SCAN's search for the proton went on with more starts at every O and about 70% more hops, which lowered the lowest site in one, by 0.06 eV. An anneal by a learned potential, of 32 ps at up to 900 K, then led to a deeper site in two, by 0.12 and 0.18 eV (9 and 15% of the long-range barrier), or in all six, by up to 0.5, if changes that span the cell count. None of those cells was of lowered density. Some of a site's depth in a hybrid may be a gain of the film's that r²SCAN lacks. The remaining tests were of defects at single sites in such films. Forms in five compositions were relaxed again in cells eight times as large, in r²SCAN at the lower cutoff and with no new search. Some bare vacancies then gave their electrons to the band, and fell by 0.4 to 1.5 eV (30% of r²SCAN's gap or more), so the small cell can hold forms that a film wouldn't. They were all three neutral ones whose filled level lay within 0.3 eV of the conduction edge, three of 13 from there to 0.7, and seven of nine at +1 within 0.6, but none of 13 deeper forms. With electrons kept at the defect, 39 levels moved by 0.05 eV (root mean square; 4% of that gap), and 81 formation energies by 0.06, but 20 others, in which more than five atoms move over 0.5 Å, by 0.18 (15%). At the same structures, 16 r²SCAN levels differed in VASP by 0.04 eV, and 40 formation energies by 0.07 (root mean squares; 3 and 5% of the gap). From each method's conduction edge, 29 levels lay on average 0.57 eV higher in r²SCAN than in the RPA with G₀W₀'s edge, and 0.40 higher in HSE06 (19 and 14% of G₀W₀'s gap). DD-PBE0's and HISS's differed from the RPA's by 2 and 5% of it (root mean squares), though their gaps are 17% wider. Those tests were made before the hydroxyl was searched at −1. With about twice the starts its energy stayed within 0.05 eV at 17 of 24 sites, fell at six, by up to 0.3 eV (about 25% of r²SCAN's gap), and rose at one, by 0.4. A site then also starts from the whole cell's other minima, which lowered about one in eight, by a median of 0.3 eV and up to 1.2. Others may be missed by as much. In cells eight times as large, 20 forms with two electrons trapped beside one H were relaxed again too. Five of the nine whose filled level lay over r²SCAN's conduction edge or within 0.3 eV of it gave them to the band, but none of 11 deeper ones. With their electrons kept, their levels moved by 0.05 eV (root mean square; 3% of r²SCAN's gap). With the hydroxyl, 13 r²SCAN levels differed in VASP by 0.02 eV (2% of the gap), and 11 lay on average 0.57 eV over the RPA's, HSE06's 0.36 over, DD-PBE0's 0.04 under and HISS's 0.06 over (19, 12, 1 and 2% of G₀W₀'s gap). The correction for images puts its whole charge at the H, which by a model of two point charges lowers its level by about 0.02 eV.", "lab_check": "We found no measured thermodynamic level or formation energy of this defect in an amorphous film, so those and their trends with composition are unchecked. r²SCAN and HSE06 make H a shallow donor in crystalline ZnO, In₂O₃ and β-Ga₂O₃, as H or muonium is observed to be, while DD-PBE0 and HISS put its (+1/−1) level 0.3 eV under β-Ga₂O₃'s conduction edge. In dense amorphous InGaZnO₄ each method makes the lowest H⁺ stabler than the lowest H⁻ up to the conduction edge, in all eight cells, and in HSE06 no neutral atom was stable at any of 58 sites, as measured carriers and muons imply. A hydroxyl beside two trapped electrons, which was searched after that check, is stabler than the cell's lowest H⁺ at the edge in one of them in DD-PBE0 and HISS, and in none in r²SCAN or HSE06. With no bar set, H⁻'s filled level there (at the 50 or so sites where it stood out from the valence band) was on average 27% shallower in HSE06 than a measured state that grows with H but may be OH's, and 3 to 6% deeper in HISS and DD-PBE0. Five of hydrogen's harmonic wavenumbers in crystalline ZnO and In₂O₃ were 5.3% from measured ones in r²SCAN (root mean square, with the stretches' anharmonicity taken out), which just misses our bar of 5%. HSE06's gap of amorphous InGaZnO₄ is 21% under measured ones, and DD-PBE0's and HISS's are 8 to 9% over.", "cell": {"name": "cell 5", "atoms": "In54 Ga18 O108", "side_Å": 13.21, "film's_density_g/cm³": 6.51, "defects_per_cm³": "4e+20"}, "table_in_r²SCAN": {"columns": "the O and its metals; and at its lowest minimum, H's distances to that O and to the next in Å, the furthest move of an atom of the film in Å, and the energy. Energies are in eV, over the table's lowest.", "rows": ["72 In3Ga 1.019 1.50 0.7 1.44", "73 In3Ga 0.969 2.36 2.2 0.71", "74 In2Ga 0.973 2.10 1.1 1.11", "75 In4 1.013 1.61 0.9 1.00", "76 In3Ga 0.998 1.68 0.7 1.27", "77 InGa2 0.992 1.87 0.3 0.30", "78 In3Ga 0.971 2.10 0.6 1.66", "79 In3Ga 0.976 2.07 0.3 1.66", "80 In3Ga 0.973 2.04 0.3 1.26", "81 In3Ga 0.972 2.17 0.8 1.53", "82 In3Ga 0.993 1.76 0.5 1.19", "83 InGa2 0.981 1.96 0.2 1.59", "84 In2Ga 1.001 1.64 0.4 1.30", "85 In3 1.062 1.40 0.5 0.91", "86 In2Ga 0.990 1.78 1.3 0.00", "87 In3 0.984 1.85 0.3 0.87", "88 In4 0.986 2.05 0.6 1.33", "89 In4 1.038 1.52 0.4 1.91", "90 In4 0.967 2.18 0.5 0.50", "91 In3Ga 1.000 1.68 1.2 1.19", "92 In3 0.982 1.90 0.3 0.99", "93 In3Ga 1.043 1.48 0.9 1.21", "94 In3Ga 1.001 1.64 0.3 1.93", "95 In3Ga 0.976 2.06 0.7 2.10", "96 In2Ga2 1.021 1.49 0.4 1.50", "97 In4 0.975 1.92 0.3 1.72", "98 In2Ga 0.997 1.75 0.4 1.36", "99 InGa2 0.966 2.50 0.5 1.42", "100 In4 0.986 1.85 1.0 1.06", "101 In2Ga2 0.994 1.85 0.6 1.58", "102 In2Ga2 0.980 1.96 0.3 1.09", "103 In3Ga 1.013 1.58 1.0 1.39", "104 In5 0.988 1.69 0.3 1.48", "105 In3 0.973 2.43 0.3 0.38", "106 In3Ga 0.989 1.80 0.7 2.23", "107 In4 0.982 2.09 0.3 1.42", "108 In3Ga 1.029 1.65 0.3 2.18", "109 In4 0.985 1.91 0.5 1.93", "110 In2Ga 0.972 2.74 0.3 1.09", "111 In4 0.999 1.68 0.2 0.29", "112 In3 0.991 1.69 0.5 0.94", "113 In2Ga 0.972 2.14 1.4 0.73", "114 In2Ga 1.026 1.62 0.3 0.27", "115 In2Ga 0.995 1.95 0.5 1.14", "116 In3Ga 0.987 1.94 2.2 1.24", "117 In4 0.969 2.32 0.3 1.26", "118 In3 0.994 1.75 0.2 0.02", "119 In2Ga 0.971 2.88 0.3 0.78", "120 In2Ga 0.970 2.28 0.8 1.39", "121 In4 1.015 1.56 0.6 1.04", "122 InGa2 0.985 1.97 0.4 0.94", "123 In4 1.041 1.48 1.3 0.71", "124 InGa2 0.973 2.21 0.3 1.12", "125 In4 1.019 1.60 0.3 1.33", "126 In2Ga 1.022 1.69 0.9 0.59", "127 In3Ga 1.049 1.51 0.6 1.37", "128 In3Ga 0.972 2.25 0.4 1.23", "129 In2Ga 0.978 2.44 0.3 0.92", "130 In3Ga 0.981 2.25 0.8 0.90", "131 In4 0.982 1.89 0.7 1.51", "132 InGa2 1.020 1.48 0.5 1.23", "133 In4 0.976 1.93 0.5 1.38", "134 InGa2 0.978 2.26 0.3 1.73", "135 In4 0.988 1.77 0.5 1.83", "136 In3Ga 0.996 1.77 0.8 1.10", "137 In3Ga 0.975 2.00 0.6 1.47", "138 In3 0.989 1.71 0.6 0.52", "140 In4 1.005 1.66 0.9 1.11", "141 In3Ga 0.978 1.73 0.3 1.87", "142 In3Ga 0.975 1.89 1.4 0.65", "143 In3Ga 0.984 1.98 0.8 1.39", "144 In4 0.983 1.78 0.5 1.23", "145 In3 0.989 1.74 1.0 0.17", "146 In2Ga2 0.997 1.66 0.7 1.08", "147 In3Ga 0.972 2.03 0.4 0.75", "148 In3Ga 0.983 1.86 0.4 0.94", "149 In4 0.991 1.86 0.7 1.08", "150 In4 0.980 2.44 1.0 1.36", "151 In3Ga 0.997 1.73 1.5 1.30", "152 In4 1.021 1.61 0.7 1.79", "153 InGa2 0.979 2.00 0.6 1.48", "154 In4 1.022 1.49 0.5 0.81", "155 In3Ga 1.013 1.59 0.3 1.74", "156 In3 0.983 1.98 0.6 0.72", "157 In3 1.002 1.64 0.7 0.79", "158 In2Ga 1.002 1.67 0.7 0.98", "159 In4 0.986 1.82 0.3 0.86", "160 In3Ga 1.002 1.65 0.3 1.39", "161 InGa3 1.049 1.44 0.6 0.61", "162 In3Ga 0.985 1.89 0.9 0.93", "163 In2Ga 0.977 1.88 0.6 0.99", "164 In4 1.012 1.58 0.4 0.88", "165 In3Ga 1.001 1.71 1.4 0.91", "166 In2Ga 0.999 1.68 0.2 0.84", "167 In2Ga 0.969 2.18 0.7 0.83", "168 In3 0.988 1.76 0.3 0.66", "169 In4 0.983 1.92 0.9 1.04", "170 In4 0.997 1.72 0.3 1.87", "171 InGa2 0.973 2.24 0.3 1.29", "172 In3 1.038 1.48 0.5 0.58", "173 In2Ga 0.978 1.78 0.7 0.29", "174 In2Ga2 1.050 1.46 0.6 1.28", "175 In2Ga 0.980 1.90 1.3 0.66", "176 In3 0.979 2.22 0.3 0.36", "177 In3Ga 0.974 1.92 0.3 0.98", "178 In3Ga 0.988 1.74 0.4 1.62", "179 In2Ga 1.011 1.52 0.2 0.57"], "mean_eV": 1.13, "standard_deviation_eV": 0.47, "mean_by_metals_eV": {"In3": "0.61 at 13 sites", "In2Ga": "0.83 at 19 sites", "InGa2": "1.23 at 9 sites", "In4": "1.24 at 26 sites", "In2Ga2": "1.30 at 5 sites", "In3Ga": "1.36 at 33 sites"}}, "O_on_which_no_minimum_was_kept": {"In4": 1}, "cell's_gap_eV": {"r²SCAN": 1.24, "HSE06": 2.21, "DD-PBE0": 2.95, "HISS": 3.14, "HSE06, relaxed": 2.24}, "lowest_at_charge_+1": [{"site": "O 86 (In2Ga)", "its_metals_in_the_perfect_film_(and_how_many_O_each_has)": "Ga at 1.80 Å (4 O), In at 2.07 Å (6 O), In at 2.30 Å (5 O)", "hydrogen_is": "a hydroxyl", "hydrogen": [{"nearest_O_Å": 0.99, "next_O_Å": 1.79, "between_those_O_Å": 2.7, "nearest_O's_metals": "Ga at 1.87 Å (5 O), In at 2.16 Å (6 O)", "Bader_charge_e": 0.62}], "H's_wavenumbers_cm⁻¹": [3256, 1256, 736], "film's_change": {"furthest_move": "O by 1.29 Å", "move_over_0.5_Å": "2 O", "bonds_broken": "3 In–O", "bonds_made": "1 In–O and 1 Ga–O"}, "atoms_within_3.5_Å_xyz": "H 0.00 0.00 0.00; O -0.84 -0.50 0.15; O 1.79 0.12 0.02; Ga -0.80 -0.85 1.98; In -1.07 -1.75 -1.60; O 0.36 0.46 2.57; Ga 1.90 0.93 1.69; O 0.96 -0.98 -2.46; In 2.12 -1.84 -0.56; O -1.57 2.52 0.48; O 0.35 -2.51 2.14; O 0.48 -3.16 -1.00", "formation_energy_eV": {"r²SCAN": -1.64, "HSE06": -1.45, "DD-PBE0": -1.12, "HISS": -0.95, "HSE06, relaxed": -1.42}}, {"site": "O 86 (In2Ga)", "its_metals_in_the_perfect_film_(and_how_many_O_each_has)": "Ga at 1.80 Å (4 O), In at 2.07 Å (6 O), In at 2.30 Å (5 O)", "hydrogen_is": "a hydroxyl", "hydrogen": [{"nearest_O_Å": 0.973, "next_O_Å": 2.11, "between_those_O_Å": 2.94, "nearest_O's_metals": "Ga at 1.87 Å (5 O), In at 2.17 Å (6 O)", "Bader_charge_e": 0.61}], "H's_wavenumbers_cm⁻¹": [3607, 1099, 549], "film's_change": {"furthest_move": "O by 1.25 Å", "move_over_0.5_Å": "2 O", "bonds_broken": "3 In–O", "bonds_made": "1 In–O and 1 Ga–O"}, "atoms_within_3.5_Å_xyz": "H 0.00 0.00 0.00; O -0.22 -0.93 0.16; O -0.67 1.95 0.44; Ga 0.07 -1.32 1.97; In -0.19 -2.20 -1.61; Ga -1.95 1.24 1.55; O 2.77 -0.34 -0.03; O 1.22 0.01 2.51; O -1.29 -0.87 -2.76; O -1.31 0.11 2.91; Ga 2.76 0.45 1.64; O -3.30 0.53 0.51; O 1.82 -1.45 -2.47", "formation_energy_eV": {"r²SCAN": -1.63, "HSE06": -1.44, "DD-PBE0": -1.11, "HISS": -0.95, "HSE06, relaxed": -1.41}}, {"site": "O 118 (In3)", "its_metals_in_the_perfect_film_(and_how_many_O_each_has)": "In at 2.11 Å (6 O), In at 2.12 Å (7 O), In at 2.14 Å (7 O)", "hydrogen_is": "a hydroxyl", "hydrogen": [{"nearest_O_Å": 0.994, "next_O_Å": 1.75, "between_those_O_Å": 2.74, "nearest_O's_metals": "In at 2.20 Å (6 O), In at 2.33 Å (7 O), In at 2.34 Å (7 O)", "Bader_charge_e": 0.61}], "H's_wavenumbers_cm⁻¹": [3141, 1092, 953], "film's_change": {"furthest_move": "O by 0.22 Å"}, "atoms_within_3.5_Å_xyz": "H 0.00 0.00 0.00; O 0.07 -0.70 0.70; O -0.16 1.11 -1.34; In -2.03 -1.25 1.05; In 1.27 2.34 -0.01; In 0.91 -2.52 -0.49; O 2.46 0.89 0.99; O -2.80 0.05 -0.50; Ga -2.00 1.25 -1.72; O -0.34 2.57 1.39; In 1.72 -0.54 2.35; O 2.08 -1.08 -1.81; Ga 3.17 -0.13 -0.50; In 1.13 0.66 -2.96; O 2.72 -1.66 0.64; O -1.16 -3.04 0.31; O -2.50 0.59 2.31; O 2.64 1.60 -1.60; Ga -1.11 1.75 2.81", "formation_energy_eV": {"r²SCAN": -1.61, "HSE06": -1.48, "DD-PBE0": -1.16, "HISS": -1.12, "HSE06, relaxed": -1.44}}], "lowest_H⁻_at_charge_−1,_from_157_starts": [{"hydrogen_is": "H on metal", "hydrogen": [{"nearest_O_Å": 2.672, "its_metals": "In at 1.77 Å (5 O), In at 2.37 Å (6 O)", "Bader_charge_e": -0.4}], "H's_wavenumbers_cm⁻¹": [1637, 742, 595], "film's_change": {"furthest_move": "O by 0.25 Å"}, "atoms_within_3.5_Å_xyz": "H 0.00 0.00 0.00; In 0.60 -0.40 -1.62; In 1.28 1.92 0.51; O 0.91 -1.66 1.88; O -0.64 2.59 -0.24; O 0.10 1.46 2.29; O 1.97 1.26 -1.38; O -0.77 -2.24 -1.53; Ga 0.15 -0.28 2.84; O -1.86 -2.03 0.97; In 0.17 -2.90 0.41; O 2.17 -1.86 -0.79; O 2.69 0.39 1.30; O -0.91 0.75 -2.85; Ga -1.26 2.47 -2.00; Ga 3.37 -0.89 0.22", "formation_energy_eV": {"r²SCAN": 1.18, "HSE06": 1.07, "DD-PBE0": 0.74, "HISS": 0.67, "HSE06, relaxed": 1.04}}, {"hydrogen_is": "H on metal", "hydrogen": [{"nearest_O_Å": 2.508, "its_metals": "In at 1.79 Å (4 O), In at 1.88 Å (5 O)", "Bader_charge_e": -0.42}], "H's_wavenumbers_cm⁻¹": [1750, 938, 663], "film's_change": {"furthest_move": "O by 0.96 Å", "move_over_0.5_Å": "1 O", "bonds_broken": "1 In–O", "bonds_made": "1 In–O"}, "atoms_within_3.5_Å_xyz": "H 0.00 0.00 0.00; In 0.84 1.47 0.59; In -1.33 -1.09 0.76; O -0.59 2.27 -0.89; O 0.36 -1.26 2.16; O 0.73 -0.29 -2.44; O -0.08 -2.60 -0.44; O -2.29 -0.77 -1.14; O 2.80 -0.79 -0.30; In 1.68 -2.35 0.71; In -0.52 -1.95 -2.34; In -1.98 1.08 -2.14; O 2.23 0.98 2.09; O 2.18 2.16 -0.96; O -0.22 2.50 2.03; O -2.45 0.19 2.11", "formation_energy_eV": {"r²SCAN": 1.28, "HSE06": 1.08, "DD-PBE0": 0.75, "HISS": 0.56, "HSE06, relaxed": 1.05}}], "level_(+1/−1)_with_H⁻_alone_at_−1,_from_the_conduction_edge_eV": {"r²SCAN": 1.41, "HSE06": 1.27, "DD-PBE0": 0.95, "HISS": 0.84, "HSE06, relaxed": 1.24}, "methods_agree_on_its_sign": true, "lowest_hydroxyls_beside_two_trapped_electrons_at_charge_−1,_from_381_starts": [{"hydrogen_is": "a hydroxyl", "hydrogen": [{"nearest_O_Å": 0.987, "next_O_Å": 1.79, "between_those_O_Å": 2.6, "nearest_O's_metals": "In at 2.21 Å (5 O), In at 2.22 Å (4 O)", "Bader_charge_e": 0.61}], "trapped_electrons": {"of_the_highest_filled_level": "In with 4 O has 20% (and gains 0.60 e), In with 4 O has 14% (and gains 0.45 e)", "closest_of_those_metals": "In–In at 2.86 Å, against 3.61 in the perfect film"}, "H's_wavenumbers_cm⁻¹": [3322, 1071, 831], "film's_change": {"furthest_move": "O by 1.33 Å", "move_over_0.5_Å": "4 O and 1 In", "bonds_broken": "4 In–O", "bonds_made": "2 In–O"}, "atoms_within_3.5_Å_xyz": "H 0.00 0.00 0.00; O 0.90 -0.05 0.40; O -1.45 1.03 0.19; In 1.77 1.59 -0.82; In -0.29 1.67 2.02; In 2.07 -1.83 -0.20; O 0.88 -2.00 -1.84; In -0.26 -1.90 2.30; O 0.83 3.06 0.67; O 0.04 -0.10 3.26; In -3.18 0.04 1.02; O -2.25 -1.86 1.63; O 1.00 -3.13 1.08", "formation_energy_eV": {"r²SCAN": 0.43, "HSE06": 0.2, "DD-PBE0": -0.12, "HISS": -0.13, "HSE06, relaxed": 0.16}, "notes": ["Here, in r²SCAN, the highest filled level lies over the conduction edge or within 0.3 eV of it, so in a larger cell the band may take its electrons."]}, {"hydrogen_is": "a hydroxyl", "hydrogen": [{"nearest_O_Å": 0.976, "next_O_Å": 2.08, "between_those_O_Å": 3.01, "nearest_O's_metals": "Ga at 2.13 Å (6 O), In at 2.14 Å (6 O), In at 2.31 Å (4 O)", "Bader_charge_e": 0.6}], "trapped_electrons": {"of_the_highest_filled_level": "In with 4 O has 21% (and gains 0.57 e), In with 5 O has 12% (and gains 0.32 e)", "closest_of_those_metals": "In–In at 2.85 Å, against 3.46 in the perfect film"}, "H's_wavenumbers_cm⁻¹": [3533, 878, 783], "film's_change": {"furthest_move": "O by 1.00 Å", "move_over_0.5_Å": "1 O and 1 In", "bonds_broken": "2 In–O", "bonds_made": "1 In–O"}, "atoms_within_3.5_Å_xyz": "H 0.00 0.00 0.00; O 0.15 -0.83 -0.49; O 0.09 1.34 1.59; O -2.08 0.69 -0.54; Ga -0.35 -2.40 0.87; In -1.43 -0.58 -2.16; In 1.94 0.24 1.80; O 1.08 -1.77 1.86; O -1.72 -1.32 1.84; In 1.99 -1.66 -1.18; In -1.54 2.52 0.33; In -1.13 0.36 3.12; O 3.28 -0.66 0.29; O 2.68 0.28 -2.10; O 2.84 1.97 0.30; O 0.75 2.79 -1.93; O -1.58 -3.08 -0.36; In -3.38 -0.21 0.85", "formation_energy_eV": {"r²SCAN": 0.83, "HSE06": 0.63, "DD-PBE0": 0.33, "HISS": 0.38, "HSE06, relaxed": 0.57}, "notes": ["Here, in r²SCAN and HSE06, the highest filled level lies over the conduction edge or within 0.3 eV of it, so in a larger cell the band may take its electrons."]}], "that_level_with_the_lower_of_H⁻_and_a_hydroxyl_beside_two_trapped_electrons_eV": {"r²SCAN": 1.04, "HSE06": 0.84, "DD-PBE0": 0.52, "HISS": 0.5, "HSE06, relaxed": 0.8}, "methods_agree_on_that_one's_sign": true, "note_on_it": "In r²SCAN it rests on a shallow trap, whose electrons the band may take in a larger cell.", "notes": ["The defect was undone at 58 minima of charge +1, and the film gained under 0.05 eV at each."], "run_times": ["rough r²SCAN relaxations of a search, in our DFT code, 183 runs (180 to 181 atoms): 122 to 3,671 s each on 4 vCPUs (AMD EPYC, Intel Xeon).", "r²SCAN single points at the search's sites, with the search for lower states, in our DFT code, 5 runs (181 atoms): 44 to 97 s each on one H200.", "r²SCAN relaxation and single point, in our DFT code, 9 runs (180 to 181 atoms): 12 to 19 s each on one H200.", "single points in HSE06, DD-PBE0, HISS, with the search for lower states, in our DFT code, 21 runs (180 to 181 atoms): 38 to 50 s each on one H200.", "HSE06 relaxation and single point, in our DFT code, 9 runs (180 to 181 atoms): 21 to 26 s each on one H200.", "rough r²SCAN relaxations of a search, in our DFT code (180 atoms): 80 s on 8 vCPUs (AMD EPYC).", "single points in r²SCAN, HSE06, DD-PBE0, HISS, with the search for lower states, in our DFT code (180 atoms): 145 s on one H200.", "single points in HSE06, with the search for lower states, in our DFT code (180 atoms): 40 s on one H200.", "the whole cell's rough r²SCAN force constants, by finite differences, in our DFT code, 18 runs (181 atoms): 126 to 162 s each on one H200.", "r²SCAN saddle search and single point, in our DFT code, 12 runs (181 atoms): 13 to 19 s each on one H200.", "HSE06 saddle search and single point, in our DFT code, 12 runs (181 atoms): 28 to 42 s each on one H200.", "the molecule H₂ in each method, in our DFT code (2 atoms): 44 s on one H200.", "r²SCAN saddle search and single point, in our DFT code, 2 runs (181 atoms): 312 to 521 s each on 8 vCPUs (AMD EPYC, Intel Xeon).", "single points in HSE06, DD-PBE0, HISS, with the search for lower states, in our DFT code, 2 runs (181 atoms): 47 to 48 s each on one H100.", "HSE06 saddle search and single point, in our DFT code, 2 runs (181 atoms): 32 to 45 s each on one H100.", "the whole cell's rough r²SCAN force constants, by finite differences, in our DFT code, 2 runs (181 atoms): 158 s each on one H100.", "r²SCAN force constants by finite differences, in our DFT code, 8 runs (181 atoms): 10 to 15 s each on one H200.", "r²SCAN relaxation and single point, in our DFT code, 2 runs (181 atoms): 309 to 864 s each on 8 vCPUs (Intel Xeon).", "single points in HSE06, DD-PBE0, HISS, with the search for lower states, in our DFT code, 2 runs (181 atoms): 849 to 2,542 s each on 16 vCPUs (AMD EPYC, Intel Xeon).", "HSE06 relaxation and single point, in our DFT code, 2 runs (181 atoms): 1,286 to 1,656 s each on 16 vCPUs (Intel Xeon).", "r²SCAN force constants by finite differences, in our DFT code, 2 runs (181 atoms): 376 to 410 s each on 8 vCPUs (AMD EPYC)."]}